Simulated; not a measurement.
{"formula": "Na8CeSi6O18", "space_group": "R-3m", "property": "orbital make-up of the electronic states", "method": {"name": "r²SCAN, with Löwdin's projections of the states", "program": "our DFT code", "known_error": "In our tests on 61 crystals, our DFT code and VASP agreed within 0.05 eV on a centre and 1 point on a share nine times in ten, but another choice of orbitals often changes a share by 10 to 60% of itself, and typically moves a centre by 0.1 eV, or by 0.3 for an early metal's d and 0.7 for a metal's p."}, "notes": ["Our DFT code projects the states on free atoms' orbitals, made orthogonal by Löwdin's method, and our own script averages over energy, so counts and shares are approximate.", "A shell's centre is the mean energy of the middle 80% of its filled states, over all its element's atoms, and its marks are the means around their 10% and 90% points. Its count includes its share of the bonds, so a formally empty shell has one too.", "What a shell has below the lowest energy that is counted, as in the 2s bands of N, O and F, is left out, so its count can be short.", "Energies are from the valence-band top, and states are counted down to −12 eV. A shell may have gaps between its marks, so its centre is a mean and needn't be a level. Weight in a distant band can pull a mark far out, and the centre too.", "The shares of the highest filled and the lowest empty state are means over any states that are degenerate with them. Those within 0.3 eV can differ, since a flatter band nearby can outweigh that state.", "The rest of the states lies in shells that aren't named, such as most elements' outer s, or in no orbital, as between the atoms. Most metals' empty p shells aren't projected on, so their neighbours' counts and shares take in part of that weight.", "The d shell of Ce is wide enough to take in part of the neighbours' states, so its weight in the filled states can be too high.", "These states are calculated without spin–orbit coupling, which would split Ce 4f.", "The remaining notes are on the crystal's structure and ground state.", "The gap in r²SCAN is typically 20 to 30% too narrow, by our tests."], "structure": {"cell": {"a": 10.471, "c": 13.319}, "sites": [["Na", "6c", 0, 0, 0.2512], ["Na", "9d", 0.5, 0, 0.5], ["Na", "9e", 0.5, 0, 0], ["Ce", "3a", 0, 0, 0], ["Si", "18h", 0.1497, 0.8503, 0.5666], ["O", "18g", 0.2511, 0, 0.5], ["O", "18h", 0.0943, 0.9057, 0.1075], ["O", "18h", 0.1141, 0.8859, 0.675]], "relaxed_in": "r²SCAN", "starting_structure": "a measured one from the Crystallography Open Database"}, "values": {"filled_shells": {"Ce 5d": {"electrons_per_atom": 1.4, "centre_eV": -3.07, "lower_mark_eV": -4.7, "upper_mark_eV": -1.4}, "Ce 4f": {"electrons_per_atom": 0.9, "centre_eV": -1.48, "lower_mark_eV": -3.4, "upper_mark_eV": -0.4}, "Si 3p": {"electrons_per_atom": 0.9, "centre_eV": -4.03, "lower_mark_eV": -7.2, "upper_mark_eV": -1.2}, "O 2p": {"electrons_per_atom": 5.1, "centre_eV": -2.16, "lower_mark_eV": -5.5, "upper_mark_eV": -0.3}}, "shares_within_0.3_eV_of_the_valence_band_top_percent": {"O 2p": 96, "Si 3p": 1, "Ce 4f": 1, "the rest": 2}, "shares_within_0.3_eV_of_the_conduction_band_bottom_percent": {"Ce 4f": 97, "O 2p": 3}, "shares_of_the_highest_filled_state_percent": {"O 2p": 97, "Ce 4f": 1, "Si 3p": 1, "the rest": 2}, "shares_of_the_lowest_empty_state_percent": {"Ce 4f": 100}}, "ground_state": {"method": "r²SCAN", "program": "our DFT code", "energy_above_hull_meV_per_atom": 12, "magnetic_order": "none"}, "run_times": {"this_property": ["Our DFT code, r²SCAN single point with density of states (33 atoms, 4×4×4 k-mesh, 8×8×8 k-mesh for the density of states): 31 s on 16 vCPUs (AMD EPYC)."]}}